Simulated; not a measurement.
{"formula": "Au3In2Ga", "space_group": "Cmcm", "property": "plasma frequency and Fermi velocity", "method": {"name": "r²SCAN", "program": "The DFT code and BoltzTraP2 26.3.1", "known_error": "In our tests on 28 metals, its plasma frequencies missed the measured ones by 13% in the median and were mostly too high, most of all in the magnets Fe and FeSn, at 1.7 and 2.6 times the measured."}, "notes": ["BoltzTraP2 interpolated the bands from 2595 irreducible k-points. The sums over the Fermi surface are at 300 K, without spin–orbit coupling. The plasma frequency is Drude's, unscreened. All electrons are taken to have one mean free path λ, which isn't calculated. Correlations that make electrons heavier are left out."], "values": {"plasma_frequency_eV": 6.81, "rms_fermi_velocity_1e5_m_per_s": 10.4, "resistivity_times_mean_free_path_1e-16_ohm_m2": 11.7, "lowest_plasma_frequency_eV": 6.43, "highest_plasma_frequency_eV": 7.06, "resistivity_times_mean_free_path_along_best_axis_1e-16_ohm_m2": 10.6, "resistivity_times_mean_free_path_along_worst_axis_1e-16_ohm_m2": 13.6}, "structure": {"cell": {"a": 11.803, "b": 7.364, "c": 5.75}, "sites": [["Au", "4a", 0, 0, 0], ["Au", "8e", 0.3578, 0, 0], ["In", "8g", 0.1778, 0.1712, 0.25], ["Ga", "4c", 0, 0.6999, 0.25]], "relaxed_in": "r²SCAN", "starting_structure": "a calculated one from the Alexandria database"}, "ground_state": {"method": "r²SCAN", "program": "dft", "energy_above_hull_meV_per_atom": 9, "magnetic_order": "none"}, "notes_on_the_results": {"notes": ["The plasma frequency is 7.06 eV along b, 6.91 along c and 6.43 along a, with a root mean square of 6.81. On their own k-mesh, these sums have 0.34 states per eV and atom at the Fermi level.", "The resistivity times λ is 10.6 × 10⁻¹⁶ Ω m² along c, 11.3 along b and 13.6 along a, with a harmonic mean of 11.7."]}, "run_times": {"this_property": ["r²SCAN single point with band energies, 11 runs (12 atoms, 192 k-points): from 11 s (bands at 58 k-points) to 47 s (bands at 865 k-points) on 16 vCPUs (AMD EPYC), summing to 5.7 min.", "BoltzTraP2, band interpolation and Boltzmann transport, 5 runs (12 atoms, 7 bands): from 16 s (368 irreducible k-points) to 45 s (2,595 irreducible k-points) on 4 vCPUs (Intel Xeon), summing to 1.9 min.", "Together these used 98 vCPU-minutes."]}}